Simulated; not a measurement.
{"formula": "Sr2ZnN2", "space_group": "I4/mmm", "property": "point defect", "of": {"defect": "N on Zn's site"}, "method": {"name": "HSE06 supercell at one k-point, with the atoms held where r²SCAN left them after a search in PBEsol, and corrected for its size", "program": "VASP 6.6.1, with our DFT code for the band gap and the permittivities, and pydefect 0.10.1 for the correction", "known_error": "This sort of defect wasn't checked systematically, but donors' levels deeper than 0.1 eV were 0.3 eV from measured ones on average, and anion vacancies' 0.5 eV."}, "notes": ["Charges from +3 to +1 were calculated, in a supercell of 60 atoms whose images lie 10.9 Å apart. There, at one mean-value k-point, away from Γ, VASP relaxed nine defect structures with PBEsol, and then, with r²SCAN, the best at each charge that the defect held. A relaxation stops, often at its first step in the second functional, once it is predicted to gain under 4 meV more in the first or 8 meV in the second, and that gain is counted. One that runs out of steps may have up to 50 meV left. The size correction (after Kumagai and Oba) uses a static permittivity of 15.4.", "Only the nearest neighbours are listed, so longer bonds may be left out.", "The remaining notes are on the crystal's structure and ground state.", "The gap in r²SCAN is typically 20 to 30% too narrow, by our tests."], "caution": "Some of these results are doubtful; see the notes after them.", "values": {"host_band_gap_eV": 1.67, "stable_charges": null, "transition_levels": [{"charges": "+3/+1", "above_valence_band_eV": 0.53, "below_conduction_band_eV": 1.14}, {"charges": "+1/0", "above_valence_band_eV": null, "below_conduction_band_eV": null}]}, "structure": {"cell": {"a": 3.853, "c": 12.773}, "sites": [["Sr", "4e", 0, 0, 0.3415], ["Zn", "2a", 0, 0, 0], ["N", "4e", 0, 0, 0.1425]], "relaxed_in": "r²SCAN", "starting_structure": "a measured one from the Crystallography Open Database"}, "ground_state": {"method": "r²SCAN", "program": "our DFT code", "energy_above_hull_meV_per_atom": 0, "magnetic_order": "none"}, "notes_on_the_results": {"notes": ["VASP then ran HSE06 on three of the defect's structures and on the perfect cell, with the atoms held. Those are the states that were stable in r²SCAN or might become so, and the hybrid hasn't tested any other charge. The valence-band top is the perfect cell's highest level, moved by r²SCAN's step from its k-point to the true top, and the gap of 1.7 eV is HSE06's by our DFT code.", "The study in r²SCAN has these doubts. No charge more negative than +1 was calculated. The defect may rearrange again to take more carriers, so which of those are stable isn't known. The hybrid ran only on its structures, so a level beside a charge of 0 isn't settled here either.", "As the Fermi level rises through the gap, the defect's charge seems to go from +3 to +1, then 0. (+3/+1) lies 0.53 eV above the valence-band top and 1.14 eV below the conduction-band bottom. It takes more than one electron at once, but there the charge +2 lies 0.08 eV higher, so near that a negative U isn't shown. (+1/0) is shallow: no supercell had that charge, and a hydrogen-like model with a calculated band mass of 0.37 free-electron masses binds it by roughly 0.022 eV. No negative state was found to be stable in the gap.", "Counting from the valence-band top, the study from r²SCAN's energies, in the same gap, has (+3/+1) at 0.49 eV; (+1/0) shallow, about 0.022 eV from the conduction-band bottom by a hydrogen-like model. Not all of that study's levels are settled.", "At a charge of +3, it has 2 N at 1.19 Å, where Zn had 2 N at 1.82 Å, and 2 N atoms have moved 0.6 to 0.7 Å towards the defect's site. At a charge of +1, it has 2 N at 1.30 to 1.34 Å, where Zn had 2 N at 1.82 Å, and lies 0.6 Å off the site, and one N atom has moved 1.3 Å towards the defect's site.", "At a charge of +2, HSE06 leaves a force of 0.9 eV/Å, net of any in the perfect cell, on an atom of a localised state that misses being stable by 0.08 eV, so that state might gain up to some tenths of an eV by relaxing.", "No run was made at a charge of 0, so a deeper state there isn't ruled out. No run was made at a negative charge, since the search stops where PBEsol shows no level of the defect's own for more electrons, so such a state isn't ruled out. No search was made for a distortion that traps its electron on the host's atoms, and one so light is taken to stay free."]}, "run_times": {"this_property": ["Our DFT code, r²SCAN single point (5 atoms, 100 k-points): 5 s on 4 vCPUs (AMD EPYC).", "Our DFT code, HSE06 single point with band energies (5 atoms, 147 k-points, bands at 3 k-points): 39 s on 16 vCPUs (AMD EPYC).", "Our DFT code, r²SCAN single point with band energies (5 atoms, 243 k-points, bands at 4 k-points): 7 s on 4 vCPUs (AMD EPYC).", "Our DFT code, r²SCAN DFPT Γ-point phonons, permittivity and Born charges with their ground state (5 atoms, 243 k-points, further k-points of its own for the field's response): 18 s on 16 vCPUs (AMD EPYC).", "pydefect, finite-size charge corrections, 15 runs: 2 to 3 s each on 4 vCPUs, summing to 34 s.", "Its runs, timed or not, include those on the perfect crystal, and the semilocal search for the defect's structures."]}}